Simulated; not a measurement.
{"formula": "Sr2RhPtN", "space_group": "P4/mmm", "property": "relaxed structure and formation energy", "method": {"name": "r²SCAN", "program": "our DFT code", "known_error": "On compounds other than oxides and halides in our tests, it missed measured formation enthalpies by 0.06 eV per atom and volumes by 1.6% on average. Its competing phases and elements may have used any of our builds. Put on one zero, their energies agreed within 0.13 meV per atom in nine of ten, but about one magnetic run in fifty ended in another state."}, "notes": ["A learned potential took the relaxation's first steps, and DFT finished it. No distortion of lower symmetry was looked for, except any that an order of spins or orbitals brings, so the crystal may be unstable against one.", "The values with spin–orbit coupling rest on a further run, with no atom moved and the spins started along c. All the others leave it out. In our tests on six compounds, our DFT code and VASP differed by 0.01 eV per atom on average in the coupling's effect on the formation energy.", "The hull is built from a list of measured and predicted phases of these elements, in the same method. Most of those were relaxed by a learned potential and then loosely by DFT, which in a few left the potential's cell as it was.", "In our tests the cohesive energies of 22 transition metals missed by 0.4 eV per atom on average, and a compound carries its elements' errors in proportion.", "The states at the Fermi level are averaged over about 0.1 eV.", "The formation energy is relative to fcc Sr (ferromagnetic in r²SCAN, unlike the real metal; the moments lower that metal by about 8 meV per Sr atom), fcc Rh, fcc Pt and N₂ molecules.", "Our list of phases has no other structure of this formula, so none was compared."], "caution": "Some of these results are doubtful; see the notes after them.", "structure": {"cell": {"a": 5.341, "c": 3.735}, "sites": [["Sr", "2e", 0, 0.5, 0.5], ["Rh", "1a", 0, 0, 0], ["Pt", "1c", 0.5, 0.5, 0], ["N", "1b", 0, 0, 0.5]], "relaxed_in": "r²SCAN", "before_relaxation": {"source": "a calculated one from the Alexandria database", "space_group": "P4/mmm", "cell": {"a": 5.389, "c": 3.77}, "sites": [["Sr", "2e", 0, 0.5, 0.5], ["Rh", "1a", 0, 0, 0], ["Pt", "1c", 0.5, 0.5, 0], ["N", "1b", 0, 0, 0.5]]}}, "values": {"formation_energy_eV_per_atom": -0.685, "energy_above_hull_meV_per_atom": 71, "cohesive_energy_eV_per_atom": 4.58, "band_gap_eV": 0.0, "states_at_fermi_level_per_eV_per_atom": 0.18, "unenhanced_sommerfeld_coefficient_mJ_per_K2_per_mol_of_atoms": 0.43, "density_g_per_cm3": 7.59, "volume_Å3_per_atom": 21.31, "magnetic_order": "antiferromagnetic", "kind_of_order_is_decided_in_this_method": false, "net_moment_μB_per_formula_unit": 0.0, "formation_energy_with_spin_orbit_eV_per_atom": -0.651, "band_gap_with_spin_orbit_eV": 0.0, "states_at_fermi_level_with_spin_orbit_per_eV_per_atom": 0.19, "dimensions_of_bonding": 3, "is_polar": false, "nearest_neighbours_Å": {"Rh–N": 1.87, "Sr–N": 2.67, "Sr–Pt": 3.26}, "neighbours": {"Sr": "2 N at 2.67 Å (180° apart), 4 Rh at 3.26 Å and 4 Pt at 3.26 Å", "Rh": "2 N at 1.87 Å (180° apart) and 8 Sr at 3.26 Å", "Pt": "8 Sr at 3.26 Å", "N": "2 Rh at 1.87 Å (180° apart) and 4 Sr at 2.67 Å [NRh₂Sr₄ octahedron]"}, "shortest_distances_of_other_pairs_Å": {"Sr–Sr": 3.73, "Rh–Rh": 3.73, "Pt–Pt": 3.73, "Rh–Pt": 3.78}, "lowest_mixture_of_other_formulas": [{"formula": "SrRhN", "space_group": "P4_2/mmc", "share_of_atoms": 0.6, "formation_energy_eV_per_atom": -0.658, "structure_is_from": "Alexandria"}, {"formula": "SrPt", "space_group": "P6_3/mmc", "share_of_atoms": 0.4, "formation_energy_eV_per_atom": -0.902, "structure_is_by_analogy": true}], "energy_above_that_mixture_meV_per_atom": 71}, "notes_on_the_results": {"notes": ["The magnetic order is undecided, since the lowest states are too close to rank with confidence. Only some starts reach its moments, and DFT often gives such a metal moments that the real one lacks, so this one's may not be real.", "It has no gap, as the valence and conduction bands overlap, by at least 0.65 eV.", "With spin–orbit coupling it has no gap, as the valence and conduction bands overlap by at least 0.49 eV. Without it there is none, as they overlap by at least 0.65 eV. The two overlaps come from different k-points, so a change in them needn't all be the coupling's."]}, "run_times": {"relaxation_and_ground_state": ["The learned potential PET-MAD, first guess at the structure, which DFT may not use (5 atoms): 11 s on 4 vCPUs (Intel Xeon).", "Our DFT code, r²SCAN single point, 14 runs: from 7 s (5 atoms, 384 k-points, light settings) to 28 s (10 atoms, 192 k-points, spin-polarised, light settings) on 4 vCPUs, summing to 3.4 min.", "Our DFT code, r²SCAN relaxation, 2 runs (5 atoms): 12 s (350 k-points, 4 steps) and 17 s (800 k-points, 3 steps) on 4 vCPUs (AMD EPYC).", "Our DFT code, r²SCAN relaxation (10 atoms, 400 k-points, spin-polarised, 4 steps): 13 s on 16 vCPUs (AMD EPYC).", "Our DFT code, r²SCAN single point with band energies, 4 runs (10 atoms, 400 k-points, spin-polarised): from 11 s (bands at 31 k-points) to 24 s (bands at 336 k-points) on 16 vCPUs (AMD EPYC), summing to 65 s.", "Our DFT code, r²SCAN single point with density of states (10 atoms, 108 k-points, 864-point k-mesh for the density of states, spin-polarised): 15 s on 16 vCPUs (AMD EPYC).", "Our DFT code, r²SCAN+SOC single point with density of states (10 atoms, 108 k-points, 864-point k-mesh for the density of states): 32 s on 16 vCPUs (AMD EPYC).", "Our DFT code, r²SCAN+SOC single point with band energies (10 atoms, 108 k-points, bands at 13 k-points): 12 s on 16 vCPUs (AMD EPYC).", "Together these used 53 vCPU-minutes."]}}